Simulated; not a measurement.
{"formula": "K2NaTiF6", "space_group": "Immm", "property": "magnetic ordering temperature, exchange couplings and magnons", "method": {"name": "r²SCAN+U (U = 1.4 eV on Ti) fit to collinear orders' energies, with a classical Monte Carlo", "program": "The DFT code and UppASD 6.0.2", "known_error": "On oxides and fluorides with a U it was mostly too low, and came within a quarter of the measured ordering temperature for 7 of 9 in our first test but only 1 of 11 in a second, where it gave 0.1 to 2 times the measured one, and it was far too high for a ferromagnetic iodide."}, "notes": ["These values belong to the calculated collinear order, which may well not be the real one, and another order would have others.", "The couplings are from the energies of collinear orders, with the relaxed crystal held. 16 runs were made, in cells of up to 40 atoms. The k-meshes have 16 to 36 points.", "The remaining notes are on the crystal's structure and ground state.", "In our tests on five chlorides and bromides, the gap in r²SCAN with a U was up to 1.5 eV too narrow. We have tested no fluoride, whose gap may be several eV too narrow.", "r²SCAN+U can choose the wrong magnetic order, or give one to a crystal that really has none.", "A U can give moments to a compound with one d electron that really has none, as it does the metal SrVO₃, and VO₂, whose ions really pair.", "With a U, an order of the d orbitals can distort a crystal far more than it really does."], "caution": "The crystal's structure or ground state is in some doubt; see the notes after the results.", "structure": {"cell": {"a": 5.831, "b": 5.955, "c": 8.418}, "sites": [["K", "4i", 0, 0, 0.25], ["Na", "2b", 0, 0.5, 0.5], ["Ti", "2d", 0.5, 0, 0.5], ["F", "4j", 0.5, 0, 0.2629], ["F", "8n", 0.2322, 0.2623, 0]], "relaxed_in": "r²SCAN+U (U = 1.4 eV on Ti)", "starting_structure": "a calculated one from the Materials Project"}, "values": {"curie_temperature_K": null}, "ground_state": {"method": "r²SCAN+U", "program": "dft", "energy_above_hull_meV_per_atom": 0, "magnetic_order": "ferromagnetic", "kind_of_order_is_decided_in_this_method": false}, "notes_on_the_results": {"notes": ["They are fitted to E = −Σ J e·e over pairs of unit vectors, so a positive J favours parallel spins. There are 5 couplings, out to 8.4 Å, which take in those of longer bonds. The fit misses the energies by 0.00 meV per spin, where those energies span 0.02 meV per spin. The spins are Ti 1.0 μB, by the orders' net moments.", "No coupling reaches 0.01 meV, so its spins are as good as free, and there are no values.", "The remaining notes are on the crystal's structure and ground state.", "The crystal's relaxation began in space group Fm-3m with 10 atoms in the primitive cell, and didn't keep that symmetry.", "The magnetic order is undecided, since the lowest states are too close to rank with confidence.", "The gap depends on the order: in r²SCAN+U and on the same k-points, another state, with opposed spins and no net moment, has a gap that is 0.06 eV wider."]}, "run_times": {"this_property": ["r²SCAN+U single point, 8 runs (20 atoms, spin-polarised): from 26 s to 30 s (both of those: 32 k-points) on 4 vCPUs (Intel Xeon), summing to 3.7 min.", "r²SCAN+U single point, 8 runs (40 atoms, spin-polarised): from 8 s to 34 s (both of those: 16 k-points) on 16 vCPUs, summing to 2.6 min.", "Together these used 56 vCPU-minutes."]}}